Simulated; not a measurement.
{"formula": "VW3Mo2", "space_group": "Cmmm", "property": "electric field gradients and quadrupole couplings", "method": {"name": "r²SCAN", "program": "dft", "known_error": "In our tests on 74 crystals, 83 quadrupole couplings of various elements lay typically 10% from the measured ones, and within 25% four times in five, though small ones can be far off."}, "notes": ["The gradients are for atoms at rest. Vzz is the tensor's principal value of largest size. A coupling is the size of eQVzz/h, for the isotope's tabulated quadrupole moment Q (Stone, IAEA, INDC(NDS)-0833, 2021). A site's number counts its element's sites in the structure's order.", "Spin–orbit coupling is left out, which can move the gradients at and beside W. In our tests it moved some heavy elements' by next to nothing, and Bi's in Bi₂Se₃ by over half.", "We haven't compared a gradient at W1 and W2 with measurement, so the known error doesn't cover it."], "caution": "Some of these results are doubtful; see the notes after them.", "structure": {"cell": {"a": 4.442, "b": 9.402, "c": 8.84}, "sites": [["V", "4i", 0, 0.1659, 0], ["W", "4k", 0, 0, 0.2473], ["W", "8n", 0, 0.3325, 0.2459], ["Mo", "2b", 0.5, 0, 0], ["Mo", "2c", 0.5, 0, 0.5], ["Mo", "4j", 0, 0.1665, 0.5]], "relaxed_in": "r²SCAN", "starting_structure": "a calculated one from the Alexandria database"}, "values": {"sites": {"V": {"Vzz_1e21_V_per_m2": -1.07, "asymmetry": 0.65, "Vzz_axis": "along c", "isotope": "51V", "quadrupole_coupling_size_MHz": 1.34, "highest_NQR_line_MHz": 0.275}, "W1": {"Vzz_1e21_V_per_m2": 5.44, "asymmetry": 0.76}, "W2": {"Vzz_1e21_V_per_m2": 5.27, "asymmetry": 0.79}, "Mo1": {"Vzz_1e21_V_per_m2": -2.3, "asymmetry": 0.06, "isotope": "95Mo", "quadrupole_coupling_size_MHz": 1.22, "highest_NQR_line_MHz": 0.367}, "Mo2": {"Vzz_1e21_V_per_m2": -1.92, "asymmetry": 0.72, "isotope": "95Mo", "quadrupole_coupling_size_MHz": 1.02, "highest_NQR_line_MHz": 0.283}, "Mo3": {"Vzz_1e21_V_per_m2": -1.86, "asymmetry": 0.94, "isotope": "95Mo", "quadrupole_coupling_size_MHz": 0.987, "highest_NQR_line_MHz": 0.264}}}, "ground_state": {"method": "r²SCAN", "program": "dft", "energy_above_hull_meV_per_atom": 19, "magnetic_order": "none"}, "notes_on_the_results": {"notes": ["At V, a coarser mesh of k-points changes the gradient by 9%.", "By Löwdin's projections, V's d orbitals hold 3.90 electrons, and dxy + dx²−y² − (dxz + dyz)/2 − dz² is −0.03, with z along the axis of Vzz. These counts move charge from anions to cations, so they compare only between sites with like neighbours, and to about 0.03 electron. A positive imbalance makes Vzz more positive, but uneven p orbitals, which aren't counted, often outweigh it.", "At W1, W2, Mo1, Mo2 and Mo3, a coarser mesh of k-points may change the gradient by up to a quarter, or by 0.04 × 10²¹ V/m² where it is small.", "Where the asymmetry is near 1, Vzz's sign and axis say little."]}, "run_times": {"this_property": ["r²SCAN single point with electric field gradients, 2 runs (12 atoms): 14 s (540 k-points) and 18 s (1,024 k-points) on 16 vCPUs (AMD EPYC).", "r²SCAN single point (12 atoms, 540 k-points): 14 s on 16 vCPUs (AMD EPYC).", "Together these used 12 vCPU-minutes."]}}